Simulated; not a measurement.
{"subject": "Segregation of Ru in place of Cu to the (112)[1-10] symmetric tilt boundary of CuAl2 (θ phase)", "series": ["Guests in place of Cu at the (112)[1-10] symmetric tilt boundary of CuAl2 (θ phase), in which the guest changes", "Ru in place of Cu at the grain boundaries of CuAl2 (θ phase), in which the boundary changes"], "method": "Plane-wave PAW r²SCAN, at a cutoff of 450 eV, with no spin–orbit coupling, zero-point energy or entropy. The periodic cell has 138 sites and one guest for every 0.83 nm² of the boundary, 9.8 Å from its images. Its size is fixed, and its second boundary, whose atoms are held, is 12.1 Å away. The learned potential PET-MAD proposed forms at the boundary from 61 starts. r²SCAN relaxed 7 of those forms, mostly the likeliest to be lowest. The perfect crystal, in a cell of 96 sites, was searched likewise. Throughout, the perfect crystal included, the guest replaces one Cu atom. It may prefer another sort of site, which isn't compared here. A guest beside a vacancy wasn't tried, and a large one may lie lower there. Relaxations ran to 0.015 eV/Å, looser than the program's default, on 6 k-points with a Gaussian smearing of 0.25 eV. Each energy is a single point on 31 k-points, at a smearing of 0.15 eV, with a search for lower electronic states, extrapolated to no smearing. In those the program solves a few k-points and interpolates to the rest, which isn't its default, and the search's trials take a coarser mesh. The other cells' meshes are about as dense. The other methods are such single points on r²SCAN's lowest structures, scaled to their own volume of CuAl2: PBEsol (360 eV, lengths × 1.0011) and RPBE (360 eV, lengths × 1.0199). Neighbours are an element's atoms up to 1.25 times as far as its nearest. A Bader charge is left out where the program warned that the basins are ill-defined. A segregation energy is a form's energy less that of the guest's lowest form in the perfect crystal, so a negative one means that the boundary binds it. Whether the guest would dissolve or precipitate isn't tested.", "known_errors": "In our tests on 6 cases in conducting compounds, twice the area moved the lowest segregation energy by 0.03 eV on average (3% of the mean size, and at most 0.05 eV), and the change in the work of separation by 0.02 eV on average (2% of the mean size, and at most 0.03 eV). Harder searches on other potentials found a form over 0.05 eV lower, in the bulk or at the boundary, in 1 of 20 random cases, and on the faces in 1 of 20. The wider cells were of NiAl, RuAl and TiN, the searches were in those, ZrN and TaN, and neither had a silicide or an antisite.", "lab_check": "Too few measurements could be compared to pass or fail our segregation energies in conducting compounds. Against the only one, a loosely measured free energy in NiAl, r²SCAN bound the guest too strongly, by 438% of the measured size.", "clean_boundary": {"method": "r²SCAN", "crystal": "θ phase", "disorientation_deg": 59.03, "energy_J_m2": 0.232, "excess_volume_A": 0.06, "work_of_separation_J_m2": 2.27, "roomiest_hole_radius_A": 2.33, "roomiest_hole_radius_in_the_bulk_A": 1.85, "repeat_in_coincidence_cells": 2, "found_by": "A search of 14,672 trials on interatomic potentials, ranked by the learned PET-MAD, varied the grains' slide, the boundary's number of atoms and its repeat, at the crystal's composition. r²SCAN relaxed the lowest candidates, and this is the lowest of those that ended soundly, or the simplest that ties with it."}, "in_the_perfect_crystal": [{"form": "in place of Cu", "r²SCAN": {"site_without_the_guest": {"neighbours": "2 Cu at a mean 2.40 Å and 8 Al at a mean 2.56 Å", "Voronoi_volume_A3": 12.1}, "guest_to_neighbours_A": {"Cu": [2.49, 2.49], "Al": [2.53, 2.53, 2.54, 2.54, 2.54, 2.54, 2.54, 2.54]}, "guest_Voronoi_volume_A3": 12.1, "largest_move_of_the_host_A": 0.09, "guest_Bader_charge_e": -4.13}}], "at_the_boundary": [{"form": "in place of Cu, 1.6 Å from the plane", "such_places_per_nm2": 1.21, "r²SCAN": {"site_without_the_guest": {"neighbours": "9 Al at a mean 2.58 Å and 1 Cu at a mean 2.52 Å", "Voronoi_volume_A3": 12.7}, "guest_to_neighbours_A": {"Al": [2.46, 2.47, 2.48, 2.52, 2.53, 2.59, 2.61, 2.62, 2.65], "Cu": [2.6]}, "guest_Voronoi_volume_A3": 12.4, "largest_move_of_the_host_A": 0.21, "segregation_energy_eV": -0.9}}, {"form": "in place of Cu, 1.9 Å from the plane", "such_places_per_nm2": 1.21, "r²SCAN": {"site_without_the_guest": {"neighbours": "9 Al at a mean 2.63 Å and 2 Cu at a mean 2.62 Å", "Voronoi_volume_A3": 13.0}, "guest_to_neighbours_A": {"Al": [2.49, 2.49, 2.53, 2.55, 2.56, 2.61, 2.62, 2.67, 2.68], "Cu": [2.64, 2.8]}, "guest_Voronoi_volume_A3": 12.7, "largest_move_of_the_host_A": 0.26, "guest_Bader_charge_e": -4.47, "segregation_energy_eV": -0.85}}, {"form": "in place of Cu, 1.9 Å from the plane", "such_places_per_nm2": 1.21, "r²SCAN": {"site_without_the_guest": {"neighbours": "8 Al at a mean 2.58 Å and 2 Cu at a mean 2.70 Å", "Voronoi_volume_A3": 13.3}, "guest_to_neighbours_A": {"Al": [2.47, 2.49, 2.53, 2.54, 2.57, 2.59, 2.62, 2.66, 2.7], "Cu": [2.63, 2.87]}, "guest_Voronoi_volume_A3": 12.7, "largest_move_of_the_host_A": 0.44, "guest_Bader_charge_e": -4.49, "segregation_energy_eV": -0.76}}, {"form": "in place of Cu, 1.5 Å from the plane", "such_places_per_nm2": 1.21, "r²SCAN": {"site_without_the_guest": {"neighbours": "8 Al at a mean 2.59 Å and 2 Cu at a mean 2.62 Å", "Voronoi_volume_A3": 13.1}, "guest_to_neighbours_A": {"Al": [2.46, 2.5, 2.5, 2.56, 2.6, 2.64, 2.64, 2.66, 2.72], "Cu": [2.62, 2.86]}, "guest_Voronoi_volume_A3": 12.7, "largest_move_of_the_host_A": 0.37, "segregation_energy_eV": -0.74}}, {"form": "in place of Cu, 1.6 Å from the plane (the tightest site)", "such_places_per_nm2": 1.21, "r²SCAN": {"site_without_the_guest": {"neighbours": "8 Al at a mean 2.55 Å and 2 Cu at a mean 2.48 Å", "Voronoi_volume_A3": 12.3}, "guest_to_neighbours_A": {"Al": [2.44, 2.45, 2.52, 2.53, 2.53, 2.54, 2.58, 2.58], "Cu": [2.57, 2.62]}, "guest_Voronoi_volume_A3": 12.3, "largest_move_of_the_host_A": 0.21, "guest_Bader_charge_e": -4.37, "segregation_energy_eV": -0.55}}, {"form": "in place of Cu, 1.6 Å from the plane", "such_places_per_nm2": 1.21, "r²SCAN": {"site_without_the_guest": {"neighbours": "8 Al at a mean 2.58 Å and 3 Cu at a mean 2.65 Å", "Voronoi_volume_A3": 12.5}, "guest_to_neighbours_A": {"Al": [2.45, 2.5, 2.51, 2.53, 2.56, 2.6, 2.6, 2.63], "Cu": [2.58, 2.62, 2.92]}, "guest_Voronoi_volume_A3": 12.4, "largest_move_of_the_host_A": 0.13, "segregation_energy_eV": -0.52}}, {"form": "in place of Cu, on the plane (the roomiest site)", "such_places_per_nm2": 1.21, "r²SCAN": {"site_without_the_guest": {"neighbours": "9 Al at a mean 2.68 Å and 2 Cu at a mean 2.70 Å", "Voronoi_volume_A3": 13.9}, "guest_to_neighbours_A": {"Al": [2.43, 2.53, 2.54, 2.58, 2.6, 2.61, 2.74, 2.79, 2.8], "Cu": [2.67, 2.99]}, "guest_Voronoi_volume_A3": 13.6, "largest_move_of_the_host_A": 0.18, "segregation_energy_eV": -0.41}}], "lowest_form": {"segregation_energy_eV": {"r²SCAN": -0.9, "PBEsol": -0.84, "RPBE": -0.82}, "agreement": "The methods agree on the sign. In r²SCAN, PBEsol and RPBE the boundary binds the guest. They span 0.08 eV, or 9% of the largest."}, "cohesion": {"method": "The cell is parted at the weakest cut that was found for the clean boundary (others may be as weak) by 13 Å of vacuum, with a dipole correction, and relaxed. The change in the work of separation is the guest's energy on the faces less that in its lowest form at the boundary (Rice and Wang's measure), so a positive one strengthens it and a negative one embrittles it. This is ideal brittle parting, with no plasticity, and it matters only as far as the guest gathers there. r²SCAN relaxed 4 of the potential's forms on the faces.", "lab_check": "Too few measurements could be compared to pass or fail our changes to cohesion in conducting compounds. r²SCAN had the right sign for 0 of 2 guests that mechanical tests find to strengthen NiAl's boundaries, or for 2 of 2 with the guest left where the cut finds it. No other compound was checked.", "doubts": ["Some of these results are doubtful; see the notes after them."], "with_the_guest_in_its_lowest_form_on_or_just_under_either_face": {"form": "in place of Cu, 1.7 Å beneath the outermost plane of a face that ends in Al", "r²SCAN": {"site_without_the_guest": {"neighbours": "8 Al at a mean 2.65 Å and 2 Cu at a mean 2.58 Å", "Voronoi_volume_A3": 14.9}, "guest_to_neighbours_A": {"Al": [2.49, 2.54, 2.57, 2.61, 2.63, 2.63, 2.69, 2.75, 2.89], "Cu": [2.67, 2.71]}, "guest_Voronoi_volume_A3": 14.1, "largest_move_of_the_host_A": 0.35, "guest_Bader_charge_e": -3.53, "change_in_work_function_eV": -0.02, "segregation_energy_eV": -0.27}, "change_in_work_of_separation_eV_per_guest": {"r²SCAN": 0.63, "PBEsol": 0.63, "RPBE": 0.68}, "at_this_coverage": {"r²SCAN": {"J_m2": 0.12, "percent_of_the_clean_work": 5.4}}, "agreement": "The methods agree on the sign. In r²SCAN, PBEsol and RPBE it raises the work of separation of the boundary. They span 0.05 eV, or 7% of the largest."}, "with_the_guest_left_where_that_cut_finds_it": {"form": "in place of Cu, 1.4 Å beneath the outermost plane of a face that ends in Al, though open to the vacuum", "r²SCAN": {"site_without_the_guest": {"neighbours": "7 Al at a mean 2.51 Å and 1 Cu at a mean 2.43 Å"}, "guest_to_neighbours_A": {"Al": [2.42, 2.42, 2.44, 2.47, 2.52, 2.55, 2.56], "Cu": [2.5]}, "largest_move_of_the_host_A": 0.12, "change_in_work_function_eV": 0.11, "segregation_energy_eV": 0.26}, "change_in_work_of_separation_eV_per_guest": {"r²SCAN": 1.16, "PBEsol": 1.11, "RPBE": 1.05}, "at_this_coverage": {"r²SCAN": {"J_m2": 0.22, "percent_of_the_clean_work": 9.9}}, "agreement": "The methods agree on the sign. In r²SCAN, PBEsol and RPBE it raises the work of this parting, which isn't the easiest. They span 0.11 eV, or 9% of the largest."}, "notes_on_the_results": {"doubts": ["So its faces are metastable, and the value of a guest that disturbs them is unsure by up to about 0.7 eV."]}}, "structure": {"about": "The lowest form at the boundary, relaxed in r²SCAN, in Å, from the guest outwards. The boundary is normal to z.", "cell": [[8.487, 4.875, 0.0], [0.0, 9.75, 0.0], [0.0, 0.0, 24.134]], "atoms": "Ru 0.00 0.00 0.00; Al -1.02 1.37 -1.77; Al -2.08 -1.26 -0.43; Al 0.84 -2.32 0.26; Al 0.64 2.43 0.26; Al 2.07 0.73 -1.25; Al 2.11 -0.05 1.49; Cu 0.01 1.21 2.30; Al -2.10 1.30 0.82; Al -0.76 -1.22 2.18; Al 0.15 -1.05 -2.42; Al -0.72 -3.51 -1.81; Cu -2.08 -0.01 -3.52; Cu 2.22 -0.16 -3.54; Cu 2.13 3.47 -1.32; Al 3.58 -2.33 0.29; Cu -3.55 1.73 -1.68; Al -3.45 -1.22 2.27; Cu 0.04 -3.72 2.19; Al -2.09 -3.70 0.86; Al 2.15 -2.41 2.89; Al -0.75 3.67 2.24; Al -2.12 1.13 3.68; Al 2.15 2.49 2.92; Al 0.78 -0.07 4.33; Al 3.69 2.45 0.24; Al 0.10 1.15 -4.29; Al 0.07 3.62 -2.85; Al -4.11 -0.74 -2.25; Cu -3.14 -3.32 -1.51; Al 4.24 -0.66 -2.25; Cu 0.15 4.84 -0.02; Cu -4.20 1.19 2.25; Cu 0.02 2.38 4.33; Cu 0.02 -2.50 4.27; Cu 4.24 1.18 2.27; Al 2.88 2.26 -3.50; Al -2.71 -2.42 -3.74; Al -2.72 2.49 -3.80; Al 2.95 -2.56 -3.63; Al 2.16 4.79 1.50; Al -2.09 -1.24 4.95; Al 3.49 -0.05 4.34; Al 0.12 -3.57 -4.32; Al -2.09 -3.76 3.65; Al -1.21 -1.26 -5.72; Al 1.45 -1.31 -5.66; Cu -2.00 1.13 -5.71; Cu 2.24 1.11 -5.64; Cu -2.06 -4.87 -3.43; Cu 2.23 4.74 -3.52; Al -2.03 -5.99 -0.75; Cu -4.22 -4.86 0.09; Al 2.22 5.90 -1.34; Cu 4.22 4.91 0.07; Al 0.79 4.82 4.30; Al -4.13 -0.16 -5.04; Al -0.79 1.07 6.38; Cu 0.01 -1.31 6.38; Al -2.10 3.65 4.98; Cu -4.23 2.40 4.34; Cu -4.22 -2.49 4.35; Al 2.15 2.32 5.75; Al 2.13 -2.56 5.72; Al 1.47 3.54 -5.63; Al -1.20 3.62 -5.71; Cu -2.00 -3.74 -5.68; Al 0.11 1.04 -7.10; Cu 0.01 3.58 6.39; Al -3.42 -6.08 2.27; Al 3.50 4.83 4.33; Al 2.13 -0.04 7.05; Al -3.45 1.15 6.43; Al -0.78 -3.79 6.36; Cu -4.22 -1.27 6.42; Al -4.13 2.39 -6.34; Al -4.12 -2.49 -6.35; Al 0.11 -3.84 -7.11; Al -2.10 -1.47 7.75; Al -3.44 -3.74 6.42; Al -4.12 -5.01 -5.02; Al -2.77 -0.12 -7.78; Al 3.01 -0.14 -7.74; Cu -2.01 2.32 -7.78; Cu 2.23 2.29 -7.73; Cu -2.01 -2.56 -7.79; Cu 2.23 -2.58 -7.73; Cu 2.23 5.96 -5.65; Al 0.10 -1.30 -8.42; Al 0.73 2.22 8.28; Cu 0.08 -0.19 8.65; Al 0.76 -2.63 8.29; Al -2.09 3.52 7.77; Al 2.14 4.86 7.05; Al 0.12 3.58 -8.41; Al -2.04 1.07 9.18; Al 3.55 2.39 8.44; Cu -4.20 -0.05 8.55; Al 3.00 4.73 -7.73; Al 3.61 -2.44 8.54; Al -2.77 -4.99 -7.76; Cu 0.08 4.72 8.60; Cu -4.22 -6.16 6.44; Al 1.43 1.01 -9.81; Al -1.23 1.02 -9.85; Al 2.24 0.51 9.82; Cu 2.23 -1.38 -9.81; Cu -2.03 -1.36 -9.90; Al -4.13 2.21 -9.17; Al -4.13 -2.67 -9.17; Al -2.13 -3.92 9.45; Al -1.22 -1.55 10.28; Cu -1.99 3.53 -9.84; Al 1.44 -3.87 -9.81; Cu 2.24 3.47 -9.82; Al -1.23 -3.83 -9.87; Cu -4.21 -4.89 8.55; Cu 1.21 -1.79 10.53; Al -1.02 3.32 10.30; Cu 1.49 2.99 10.43; Al 0.09 -1.42 -11.23; Al -4.16 -0.11 -10.55; Al 0.02 0.94 11.36; Al 2.15 5.44 9.82; Cu -4.09 1.25 10.71; Al -4.22 -1.19 10.73; Al 0.14 3.36 -11.24; Al 0.05 -3.85 11.55; Cu 2.24 -0.22 -11.99; Cu -2.15 -0.16 12.04; Al -2.66 2.24 -11.79; Al 2.94 2.12 -11.79; Al -4.14 -5.03 -10.56; Al 2.84 -2.67 -11.80; Al -2.80 -2.73 -11.84; Al -4.11 -5.81 10.80; Cu 2.25 4.65 -11.99; Cu -2.04 -5.07 12.06"}, "run_times": ["relaxations with the learned potential PET-MAD, which propose the guest's sites, 3 runs (96 to 138 atoms): 125 to 304 s each on 16 vCPUs (AMD EPYC, Intel Xeon).", "r²SCAN relaxation, 13 runs (96 to 138 atoms): 84 to 830 s each on 8 vCPUs (AMD EPYC, Intel Xeon).", "r²SCAN single point, with a search for lower electronic states, in the DFT code (96 atoms): 375 s on 8 vCPUs (AMD EPYC).", "r²SCAN single point, with a search for lower electronic states, in the DFT code, 2 runs (96 to 138 atoms): 22 to 51 s each on one H200.", "PBEsol stresses of the perfect crystal, for its lattice, in the DFT code (6 atoms): 51 s on 16 vCPUs (AMD EPYC).", "PBEsol single point, with a search for lower electronic states, in the DFT code, 2 runs (96 atoms): 158 to 167 s each on 8 vCPUs (AMD EPYC).", "RPBE stresses of the perfect crystal, for its lattice, in the DFT code (6 atoms): 49 s on 16 vCPUs (AMD EPYC).", "RPBE single point, with a search for lower electronic states, in the DFT code, 2 runs (96 atoms): 138 to 205 s each on 8 vCPUs (AMD EPYC).", "r²SCAN single point, with a search for lower electronic states, in the DFT code (138 atoms): 32 s on one H100.", "r²SCAN single point, with a search for lower electronic states, in the DFT code, 7 runs (138 atoms): 264 to 773 s each on 16 vCPUs (AMD EPYC, AMD EPYC 9755, Intel Xeon).", "PBEsol single point, with a search for lower electronic states, in the DFT code, 3 runs (138 atoms): 150 to 275 s each on 16 vCPUs (AMD EPYC).", "PBEsol single point, with a search for lower electronic states, in the DFT code (138 atoms): 16 s on one H100.", "RPBE single point, with a search for lower electronic states, in the DFT code, 3 runs (138 atoms): 197 to 573 s each on 16 vCPUs (AMD EPYC, Intel Xeon).", "RPBE single point, with a search for lower electronic states, in the DFT code (138 atoms): 16 s on one H200.", "r²SCAN relaxation, 4 runs (138 atoms): 280 to 870 s each on 16 vCPUs (AMD EPYC, Intel Xeon).", "r²SCAN single point, with a search for lower electronic states, in the DFT code, 2 runs (138 atoms): 289 to 644 s each on 32 vCPUs (AMD EPYC, Intel Xeon).", "PBEsol single point, with a search for lower electronic states, in the DFT code (138 atoms): 28 s on one H200.", "RPBE single point, with a search for lower electronic states, in the DFT code (138 atoms): 23 s on one H100."]}